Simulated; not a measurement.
{"formula": "AgInTeS", "space_group": "Cc", "property": "phonon spectrum", "method": {"name": "harmonic phonons by finite displacements in r²SCAN+rVV10", "program": "The DFT code for the forces and phonopy 4.13 for the dynamical matrices, with our own scripts for the force constants, their interpolation and the sums", "known_error": "In our tests of r²SCAN on insulators without moments, the highest optical frequency at Γ, without any longitudinal shift, was typically 1.3% from the measured one (91 crystals) and the entropy at 298 K 1.2% (62), with nine in ten within about 6 and 4%, but one soft polar mode was 30% too low. Those tests had phonopy's usual interpolation, and not this one, which hasn't been tested against measurement. It's least sure for the softest sound waves, which it can make too stiff or too soft, and so for the displacements, above all in layers, chains or molecules."}, "notes": ["The force constants are from frozen waves at 6 distinct wavevectors, on a superlattice that is at least 12 Å across.", "The LO–TO splitting is from Born charges and ε∞ found by perturbation theory with r²SCAN.", "The optical frequencies at Γ are without the shift of the longitudinal modes.", "The sums over the modes are given whether or not the crystal survives to each temperature, and leave out anharmonicity and thermal expansion.", "An instability between the calculated wavevectors could be missed, as could a weak one to a uniform strain.", "The Debye temperature is that of a Debye spectrum with the same mean frequency, and can lie far from the usual one, which rests on the sound waves.", "Wavevectors q are in the reciprocal axes of the conventional cell. After ≡ comes the shortest equivalent one.", "The values leave out spin–orbit coupling.", "The remaining notes are on the crystal's structure and ground state.", "r²SCAN+rVV10 puts Cu's and Ag's filled d levels too high, so such a compound's gap is typically 0.6 to 1.1 eV too narrow, and can close."], "values": {"has_imaginary_modes": false, "highest_frequency_cm-1": 325, "optical_frequencies_at_gamma_cm-1": [27, 31, 49, 53, 60, 63, 99, 104, 121, 129, 137, 156, 161, 170, 173, 224, 228, 262, 281, 300, 302], "highest_longitudinal_frequency_at_gamma_cm-1": 325, "frequencies_at_zone_boundary_cm-1": {"q = (0, 0, 1/2)": [26, 26, 39, 39, 42, 42, 46, 46, 88, 88, 110, 110, 127, 127, 164, 164, 176, 176, 229, 229, 273, 273, 309, 309], "q = (1/2, 1/2, 1/2)": [26, 31, 37, 44, 46, 50, 56, 59, 88, 92, 102, 116, 124, 126, 156, 166, 170, 175, 227, 230, 276, 280, 304, 312], "q = (1, 0, 1/2)": [27, 27, 33, 33, 38, 38, 56, 56, 93, 93, 113, 113, 126, 126, 161, 161, 174, 174, 228, 228, 273, 273, 303, 303], "q = (1, 0, 0) ≡ (0, 1, 0)": [27, 28, 31, 34, 35, 38, 55, 57, 90, 100, 102, 121, 121, 129, 155, 170, 171, 176, 225, 228, 267, 282, 299, 306], "q = (1/2, 1/2, 0)": [28, 33, 35, 40, 47, 49, 61, 62, 83, 89, 99, 120, 122, 134, 156, 162, 172, 176, 229, 231, 271, 286, 302, 309]}, "dispersion_cm-1": {"(ζ, 0, 0)": {"ζ = 0": [0, 0, 0, 27, 31, 49, 53, 60, 63, 99, 105, 121, 129, 137, 157, 161, 173, 183, 224, 235, 271, 281, 300, 302], "ζ = 1/4*": [16, 17, 29, 31, 41, 49, 51, 60, 62, 97, 106, 121, 127, 136, 159, 160, 173, 181, 225, 234, 272, 282, 301, 304], "ζ = 1/2*": [25, 25, 34, 36, 42, 48, 58, 59, 76, 94, 106, 121, 123, 133, 156, 163, 174, 177, 228, 231, 272, 282, 301, 305], "ζ = 3/4*": [27, 27, 36, 37, 39, 42, 52, 58, 91, 93, 105, 121, 121, 130, 155, 168, 172, 176, 227, 229, 269, 282, 300, 306], "ζ = 1": [27, 28, 31, 34, 35, 38, 55, 57, 90, 100, 102, 121, 121, 129, 155, 170, 171, 176, 225, 228, 267, 282, 299, 306]}, "(0, ζ, 0)": {"ζ = 0": [0, 0, 0, 27, 31, 49, 53, 60, 63, 100, 104, 121, 131, 137, 156, 163, 170, 177, 228, 230, 262, 289, 300, 312], "ζ = 1/4*": [13, 19, 27, 32, 33, 48, 54, 60, 63, 99, 103, 121, 130, 136, 155, 164, 170, 177, 229, 229, 264, 289, 300, 312], "ζ = 1/2*": [23, 29, 30, 37, 44, 50, 55, 61, 65, 97, 102, 121, 130, 132, 154, 167, 170, 176, 228, 229, 266, 287, 300, 310], "ζ = 3/4*": [28, 29, 31, 35, 40, 43, 54, 59, 83, 97, 101, 120, 126, 129, 155, 169, 171, 176, 226, 229, 267, 284, 300, 307], "ζ = 1": [27, 28, 31, 34, 35, 38, 55, 57, 90, 100, 102, 121, 121, 129, 155, 170, 171, 176, 225, 228, 267, 282, 299, 306]}, "(0, 0, ζ)": {"ζ = 0": [0, 0, 0, 27, 31, 50, 53, 60, 63, 99, 104, 125, 129, 137, 156, 161, 173, 178, 224, 234, 262, 281, 302, 318], "ζ = 1/8*": [11, 12, 22, 28, 32, 49, 52, 59, 61, 100, 105, 125, 129, 135, 157, 162, 173, 177, 224, 233, 263, 281, 303, 317], "ζ = 1/4*": [22, 22, 28, 30, 44, 47, 50, 56, 58, 100, 107, 125, 125, 130, 160, 164, 174, 177, 226, 233, 266, 279, 304, 315], "ζ = 3/8*": [26, 26, 33, 34, 42, 47, 49, 50, 72, 98, 108, 116, 126, 128, 162, 164, 175, 177, 227, 231, 270, 277, 306, 312], "ζ = 1/2": [26, 26, 39, 39, 42, 42, 46, 46, 88, 88, 110, 110, 127, 127, 164, 164, 176, 176, 229, 229, 273, 273, 309, 309]}}, "density_of_states": {"bin_width_cm-1": 20, "percent_of_modes": [1, 16, 15, 3, 7, 6, 10, 4, 13, 0, 0, 8, 0, 6, 3, 8, 0]}, "mean_frequency_cm-1": 136, "mean_frequency_by_element_cm-1": {"Ag": 73, "In": 118, "Te": 109, "S": 245}, "debye_temperature_of_the_mean_frequency_K": 261, "widest_gap_cm-1": 41, "branch_groups": [{"branches": 14, "range_cm-1": [0, 137], "kinetic_energy_percent": {"Ag": 41, "Te": 28, "In": 26}}, {"branches": 4, "range_cm-1": [154, 183], "kinetic_energy_percent": {"Te": 51, "In": 45}}, {"branches": 2, "range_cm-1": [224, 237], "kinetic_energy_percent": {"S": 89}}, {"branches": 2, "range_cm-1": [262, 289], "kinetic_energy_percent": {"S": 85, "In": 14}}, {"branches": 2, "range_cm-1": [299, 325], "kinetic_energy_percent": {"S": 87, "In": 12}}], "zero_point_energy_meV_per_atom": 25.3, "vibrational_free_energy_meV_per_atom": {"50 K": 23, "100 K": 16, "200 K": -12, "298 K": -51, "600 K": -215, "1000 K": -491}, "vibrational_entropy_J_per_K_mol_atoms": {"50 K": 9.4, "100 K": 19.5, "200 K": 33.6, "298 K": 42.8, "600 K": 59.8, "1000 K": 72.5}, "isochoric_heat_capacity_J_per_K_mol_atoms": {"50 K": 11.3, "100 K": 17.8, "200 K": 22.4, "298 K": 23.7, "600 K": 24.6, "1000 K": 24.8}, "isochoric_specific_heat_at_298_K_J_per_g_K": 0.248, "mean_on_site_force_constant_N_per_m": {"Ag": 48, "In": 132, "Te": 112, "S": 123}, "rms_displacement_along_one_axis_at_298_K_Å": {"Ag": 0.187, "In": 0.132, "Te": 0.136, "S": 0.132}, "rms_displacement_along_one_axis_at_0_K_Å": {"Ag": 0.056, "In": 0.044, "Te": 0.043, "S": 0.055}, "rms_displacement_by_axis_at_298_K_Å": {"Ag": {"a": 0.189, "b": 0.188, "c": 0.185}, "In": {"a": 0.134, "b": 0.135, "c": 0.126}, "Te": {"a": 0.131, "b": 0.13, "c": 0.149}, "S": {"a": 0.132, "b": 0.133, "c": 0.122}}}, "structure": {"cell": {"a": 8.691, "b": 8.729, "c": 7.32, "beta": 124.99}, "sites": [["Ag", "4a", 0, 0.1568, 0], ["In", "4a", 0.0345, 0.3861, 0.5001], ["Te", "4a", 0.1433, 0.1172, 0.7469], ["S", "4a", 0.1464, 0.3856, 0.2531]], "relaxed_in": "r²SCAN+rVV10", "starting_structure": "a calculated one from the Open Quantum Materials Database"}, "ground_state": {"method": "r²SCAN+rVV10", "program": "dft", "energy_above_hull_meV_per_atom": 34, "magnetic_order": "none"}, "notes_on_the_results": {"notes": ["For the interpolation, each force constant, apart from the dipoles' part, which is summed by Ewald's method, is shared among its pair's periodic images, with weights that fall as the seventh power of their distance, and the shares are then adjusted to meet Born and Huang's conditions of rotational invariance and zero stress. That leaves the modes at the superlattice's own wavevectors as they were calculated.", "The zone's boundary is listed only where a wave doubles the cell. The softest mode there has 68% of its kinetic energy on Ag and 28% on Te. Ag moves furthest.", "The dispersion's lines are in the reciprocal axes of the conventional cell, and run from Γ up to the wave that doubles the primitive cell. A point with * is interpolated, which is least sure for the lowest branches, and can make a real mode imaginary, or an imaginary one real. At ζ = 0 the longitudinal modes have their shift for that direction."]}, "run_times": {"this_property": ["r²SCAN+rVV10 single point, 111 runs: from 13 s (8 atoms, 256 k-points) to 1.8 min (16 atoms, 128 k-points) on 16 vCPUs, summing to 64 min.", "r²SCAN DFPT permittivity and Born charges with their ground state (8 atoms, 180 k-points, further k-points of its own for the field's response): 2.2 min on 16 vCPUs (AMD EPYC).", "phonopy, phonon spectrum and thermal properties from given force constants (8 atoms): 3 s on 4 vCPUs (AMD EPYC).", "phonopy, phonon spectrum and thermal properties from given force constants (8 atoms): 9 s on 1 vCPU (Intel Xeon).", "phonopy, phonon density of states from given force constants (8 atoms): 3 s on 1 vCPU (Intel Xeon).", "phonopy, phonon dispersion from given force constants (8 atoms): 1 s on 1 vCPU (Intel Xeon).", "Together these used 18 vCPU-hours."]}}